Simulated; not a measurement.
{"formula": "Ba3GdRe2O9", "space_group": "P6_3/mmc", "property": "band gap", "method": {"name": "HSE06, without phonons or spin–orbit coupling", "program": "dft", "known_error": "In our one test on a magnet of a 4d or 5d metal HSE06's gap was about 2 eV wider than the measured one, and in 44 magnetic insulators of 3d metals it missed by 0.7 eV on average."}, "notes": ["HSE06 with spin–orbit coupling isn't set up here for magnets.", "Spin–orbit coupling, which is left out, may change this gap.", "The remaining notes are on the crystal's structure and ground state.", "Without a U, r²SCAN can turn an insulating oxide or halide with moments into a metal.", "The magnetic orders were compared without spin–orbit coupling, which is strong on Re, and can change which is lowest.", "r²SCAN can give a metal moments that are too large, or that the real one lacks, and can choose the wrong order."], "caution": "Some of these results are doubtful; see the notes after them.", "values": {"band_gap_eV": 0.56, "gap_type": "indirect", "valence_top_at": "L", "conduction_bottom_at": "A", "least_direct_gap_eV": 0.63, "least_direct_gap_at": "M", "band_gap_with_spin_orbit_eV": null}, "structure": {"cell": {"a": 5.974, "c": 14.462}, "sites": [["Ba", "2b", 0, 0, 0.25], ["Ba", "4f", "1/3", "2/3", 0.1017], ["Gd", "2a", 0, 0, 0], ["Re", "4f", "1/3", "2/3", 0.6652], ["O", "6h", 0.5054, 0.0108, 0.25], ["O", "12k", 0.1767, 0.3534, 0.5915]], "relaxed_in": "r²SCAN", "starting_structure": "a guess, made by putting other elements into another crystal's structure, and relaxing or resizing it with learned potentials"}, "ground_state": {"method": "r²SCAN", "program": "dft", "energy_above_hull_meV_per_atom": 10, "band_gap_eV": 0.0, "band_gap_with_spin_orbit_eV": 0.0, "magnetic_order": "antiferromagnetic"}, "notes_on_the_results": {"notes": ["HSE06's state is the lower of two that were found with the d or f orbitals filled differently, by 13 meV per atom.", "HSE06 can hold up moments and open a false gap in a compound of a 4d or 5d metal that is really a metal, as many ruthenates and molybdates are.", "The structure was relaxed as a metal's, since r²SCAN leaves it no gap.", "The remaining notes are on the crystal's structure and ground state.", "The Re ions lie on a symmetry axis and, by a rough count from the net moment, may have their d level partly filled, and no run started from a Jahn–Teller distortion that alternates from ion to ion. So r²SCAN could have missed a gap that needs such a distortion, or an order of the orbitals or charges.", "The ground state's Fermi level lies about 0.2 eV below a gap of about 0.6 eV, with 2 holes between them for every 30 atoms."]}, "run_times": {"this_property": ["HSE06 single point with band energies (30 atoms, 50 k-points, bands at 7 k-points, spin-polarised): 14 min on 32 vCPUs (Intel Xeon).", "PBEsol+U single point, 3 runs (30 atoms, 9 k-points, spin-polarised): 32 to 81 s each on 4 vCPUs (Intel Xeon), summing to 2.5 min.", "PBEsol+U search for the lowest filling of the orbitals (30 atoms, 9 k-points, spin-polarised, light settings): 9.2 min on 4 vCPUs (Intel Xeon).", "PBEsol+U single point (30 atoms, 9 k-points, spin-polarised): 55 s on 4 vCPUs (Intel Xeon).", "HSE06 single point with band energies, 2 runs (30 atoms, 50 k-points, spin-polarised): 5.9 min (bands at 7 k-points) and 7.2 min (bands at 10 k-points) on 32 vCPUs (Intel Xeon).", "Together these used 15 vCPU-hours."]}}